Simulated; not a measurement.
{"step": "COH* → OH* + C*", "face": "Mo(111)", "about": "Part of a network of reactions for the thermal atomic layer deposition of Mo on itself. The slab was cut from the crystal at rev-vdW-DF2's lattice (a = 3.149 Å), and is 9.7 Å thick, with its lowest 50% of atoms held. In rev-vdW-DF2 its surface energy is 8% above that of the lowest face that was tried, (110). In rev-vdW-DF2's tests of this slab with Cl, CO and an adatom, a finer k-mesh than the energies' moved an energy of adsorption by up to 0.03 eV (1.5%), a wider cell (where the site was the same) by 0.010 eV (0.6%), and more held layers by 0.06 eV (3.7%), where the percentages are of those energies' mean size.", "method": "Plane-wave PAW DFT in our DFT code. rev-vdW-DF2 made the structures and vibrations, from starts that learned potentials proposed, and r²SCAN+rVV10, optB88-vdW and RPBE are single points on those structures. optB88-vdW is close kin to rev-vdW-DF2, so their agreement shows little, and RPBE has no dispersion, so it binds large fragments too weakly. A star marks what is adsorbed. Each fragment is alone in its cell on a clean face, where a film that grows is crowded and rough. Energies are electronic, with no zero-point energy unless they say so. The slab is Mo84, with its lowest 42 atoms held, in a cell of 1.20 nm² by 25 Å, with a dipole correction. Its k-mesh is 2×2 shifted for structures and 3×3 shifted for energies, which are extrapolated from a Gaussian smearing of 0.2 eV. Each energy had a search for lower electronic states. rev-vdW-DF2's also tested for a magnet, and the other methods have spin only where it found one. Wavenumbers are with the slab held still, so by the reduced mass the stretch of a bond to one of its atoms is too low, by up to about half where that atom is much the lighter. Reactants and products are each at their lowest found, and apart, from runs that aren't among those timed here. Atoms count as bonded within 1.22 times the sum of their covalent radii plus 0.1 Å, and hollows of different stacking aren't told apart.", "search": "The learned potential PET-MAD began 18 scans and 40 guesses with the bonds half made, and refined the lowest, which it also tried at 24 other places. Another learned potential climbed from 32 copies of the lowest tops. DFT tried 3 of the lowest paths, and a lower one may exist. Moves between sites and conformers are taken to be faster than the step. One calculator jumped between all these structures, which is the likely cause of any warning on its trajectory's energy.", "known_errors": ["Against 15 barriers of small molecules on Ru, Rh, Ir and NiAl, derived from measurements (three are those of functionals that match molecular beams, one of them RPBE), the mean absolute error was 0.41 eV (46% of the mean size) in rev-vdW-DF2, 0.50 (55%) in r²SCAN+rVV10, 0.35 (39%) in optB88-vdW and 0.16 (18%) in RPBE. On average rev-vdW-DF2 put the 7 from the gas 0.56 eV (77%) too low, the 5 splittings on the surface 0.29 eV (31%) too low and the 3 recombinations 0.28 eV (22%) too high. In rev-vdW-DF2, 29 differences between them of over 0.2 eV (0.87 on average) were 58% off, and 86% had the right sign. So rev-vdW-DF2 missed our pass mark (0.2 eV and 25%, with differences under 50% off and 85% right in sign). RPBE met it. Trends between faces are barely tested. No measured case had a halogen, a precursor or a large ligand, or was on Mo or a silicide.", "A random 162 steps were searched again on PET-MAD alone, about three times as hard and from another seed. In rev-vdW-DF2 its top was over 0.1 eV lower (about 14% of a typical barrier) in 24, and that much higher in 11. Only 10 of the lower ones were converged saddles that lead to the products, and those were at most 0.5 eV lower.", "As a test of the program alone, VASP made r²SCAN+rVV10 single points on the same structures for 1099 steps of smaller fragments without spin. Its barriers differed from our DFT code's by a mean 0.004 eV (0.6% of their mean size), and by at most 0.03."], "outcome": "The top is a saddle that was converged on DFT's forces, with a negative curvature along its mode. DFT relaxations from its two sides gave the structures before and after it. Those could stop at 0.05 eV/Å, so either may be a shelf and no true minimum.", "top_above_the_reactants_eV": {"rev-vdW-DF2": 0.34, "r²SCAN+rVV10": 0.36, "optB88-vdW": 0.3, "RPBE": 0.28, "range": "0.08 eV, 25% of their mean size (0.06 eV without RPBE)"}, "reaction_energy_eV": {"rev-vdW-DF2": -1.2, "r²SCAN+rVV10": -1.35, "optB88-vdW": -1.27, "RPBE": -1.22, "range": "0.15 eV, 12% of their mean size (0.15 eV without RPBE)", "signs": "agree"}, "rates": {"about": "By transition-state theory, at kT/h over the highest in free energy of the top and the two sides, with no tunnelling, diffusion or count of equivalent paths. Where two fragments meet, a constant is per site, and is to be multiplied by both coverages. The adsorbate's atoms vibrate harmonically on a rigid slab, with imaginary modes and those under 50 cm⁻¹ raised to that, which understates the entropy of what is loosely bound.", "°C": [200, 300, 400], "forward": {"rev-vdW-DF2_zero_point_change_to_the_top_eV": -0.04, "rev-vdW-DF2_prefactor_over_the_top_at_300_°C_per_s": "8.0e+12", "log10_rate_constant_per_s": {"rev-vdW-DF2": [9.7, 10.3, 10.8], "r²SCAN+rVV10": [9.5, 10.1, 10.6], "optB88-vdW": [10.2, 10.7, 11.1], "RPBE": [10.3, 10.8, 11.2], "range": [0.8, 0.7, 0.6], "range_without_RPBE": [0.7, 0.6, 0.5]}}, "backward": {"rev-vdW-DF2_zero_point_change_to_the_top_eV": -0.01, "rev-vdW-DF2_prefactor_over_the_top_at_300_°C_per_s": "4.6e+12", "log10_rate_constant_per_s": {"rev-vdW-DF2": [-3.6, -0.7, 1.3], "r²SCAN+rVV10": [-5.5, -2.3, -0.1], "optB88-vdW": [-4.0, -1.0, 1.0], "RPBE": [-3.2, -0.5, 1.5], "range": [2.3, 1.8, 1.6], "range_without_RPBE": [1.9, 1.6, 1.4]}}}, "in_rev-vdW-DF2": {"apart": {"COH*": "C to 4 Mo; O to 1 Mo", "C*": "C to 4 Mo", "OH*": "O to 2 Mo"}, "along_the_path": {"before": {"eV_against_the_top_on_the_structures_mesh": -0.26, "parting_C1–O2_Å": 1.46, "bonded": "C to 4 Mo; O to 1 Mo"}, "top": {"eV_against_the_top_on_the_structures_mesh": 0.0, "parting_C1–O2_Å": 1.85, "bonded": "C to 4 Mo; O to 1 Mo"}, "after": {"eV_against_the_top_on_the_structures_mesh": -1.24, "parting_C1–O2_Å": 3.15, "bonded": "C to 4 Mo; O to 1 Mo"}}, "at_the_top": {"bonds_to_the_slab_Å": {"C1–Mo(s)": [2.08, 2.08, 2.08, 2.26], "O2–Mo(s)": [2.09]}, "own_bonds_Å": {"O2–H3": 0.98}, "bader_charge_e": -1.34, "bader_charges_e": {"C1": -0.89, "O2": -0.99, "H3": 0.54}, "work_function_eV": {"clean": 4.27, "with_it": 4.21}, "d_band_centre_of_the_bonded_atoms_when_clean_eV": -0.17, "largest_move_of_a_slab_atom_Å": 0.23, "wavenumbers_cm-1": "317i 118 393 423 445 477 583 731 3596", "structure_Å": "C1 0.00 0.00 0.41; O2 0.05 -1.16 1.85; H3 -0.69 -0.81 2.39; Mo(s) 1.05 -0.27 -1.37; Mo(s) -1.72 0.25 -0.73; Mo(s) -0.56 -2.18 0.13; Mo(s) 0.22 2.04 0.05"}}, "run_times": ["a search for a fragment's poses with the learned potential PET-MAD (87 atoms): 267 s on 16 vCPUs (Intel Xeon).", "a search for a step's saddles with the learned potential PET-MAD (87 atoms): 751 s on 16 vCPUs (Intel Xeon).", "rev-vdW-DF2 search for a saddle and its ends in our DFT code, with the learned potential PET-MAD choosing the steps, 2 runs (87 atoms): 568 to 612 s each on 16 vCPUs (AMD EPYC).", "rev-vdW-DF2 relaxation of a slab in our DFT code (84 atoms): 71 s on 16 vCPUs (Intel Xeon).", "rev-vdW-DF2 single point on a slab in our DFT code, with a search for lower electronic states, 3 runs (84 to 87 atoms): 55 to 929 s each on 16 vCPUs (AMD EPYC, Intel Xeon).", "r²SCAN+rVV10 single point on a slab in our DFT code, with a search for lower electronic states, 2 runs (84 to 87 atoms): 183 to 439 s each on 16 vCPUs (AMD EPYC, Intel Xeon).", "optB88-vdW single point on a slab in our DFT code, with a search for lower electronic states, 2 runs (84 to 87 atoms): 81 to 93 s each on 16 vCPUs (AMD EPYC, Intel Xeon).", "RPBE single point on a slab in our DFT code, with a search for lower electronic states, 2 runs (84 to 87 atoms): 86 to 168 s each on 16 vCPUs (AMD EPYC, Intel Xeon).", "searches for saddles and their ends with a learned potential, and not DFT (87 atoms): 17 s on one shared H100.", "rev-vdW-DF2 force constants of an adsorbate by finite differences in our DFT code (87 atoms): 1,100 s on 16 vCPUs (Intel Xeon)."]}